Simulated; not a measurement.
{"formula": "YSc3Pd2", "space_group": "Pmc2_1", "property": "orbital make-up of the electronic states", "method": {"name": "r²SCAN, with Löwdin's projections of the states", "program": "our DFT code", "known_error": "In our tests on 61 crystals, our DFT code and VASP agreed within 0.05 eV on a centre and 1 point on a share nine times in ten, but another choice of orbitals often changes a share by 10 to 60% of itself, and typically moves a centre by 0.1 eV, or by 0.3 for an early metal's d and 0.7 for a metal's p."}, "notes": ["Our DFT code projects the states on free atoms' orbitals, made orthogonal by Löwdin's method, and our own script averages over energy, so counts and shares are approximate.", "A shell's centre is the mean energy of the middle 80% of its filled states, over all its element's atoms, and its marks are the means around their 10% and 90% points. Its count includes its share of the bonds, so a formally empty shell has one too.", "Energies are from the Fermi level, and states are counted down to −12 eV, or −17 for Y 4d and Sc 3d. A shell may have gaps between its marks, so its centre is a mean and needn't be a level. Weight in a distant band can pull a mark far out, and the centre too.", "Densities of states are of both spins, and are converged to about 5%, except beside narrow peaks and in dips. Those at the Fermi level are averaged over about 0.1 eV, so beside a steep edge they take in its tail.", "The rest of the states lies in shells that aren't named, such as most elements' outer s, or in no orbital, as between the atoms. Most metals' empty p shells aren't projected on, so their neighbours' counts and shares take in part of that weight.", "The d shells of Y and Sc are wide enough to take in part of the neighbours' states, so their weight in the filled states and at the Fermi level can be too high."], "structure": {"cell": {"a": 4.626, "b": 8.341, "c": 6.75}, "sites": [["Y", "2a", 0, 0.0741, 0], ["Sc", "2a", 0, 0.3363, 0.3706], ["Sc", "2b", 0.5, 0.183, 0.6576], ["Sc", "2b", 0.5, 0.4279, 0.0341], ["Pd", "2a", 0, 0.3505, 0.766], ["Pd", "2b", 0.5, 0.1588, 0.2647]], "relaxed_in": "r²SCAN", "starting_structure": "a calculated one from the Alexandria database"}, "values": {"filled_shells": {"Y 4d": {"electrons_per_atom": 2.1, "centre_eV": -1.67, "lower_mark_eV": -3.9, "upper_mark_eV": -0.1}, "Sc 3d": {"electrons_per_atom": 1.8, "centre_eV": -1.47, "lower_mark_eV": -3.8, "upper_mark_eV": -0.1}, "Pd 4d": {"electrons_per_atom": 9.2, "centre_eV": -3.65, "lower_mark_eV": -4.0, "upper_mark_eV": -3.2}}, "states_at_the_fermi_level_per_eV_per_atom": 1.05, "mean_states_per_eV_per_atom_in_ranges_from_the_fermi_level": {"−1.5 to 0 eV": 0.69, "−0.3 to 0 eV": 1.26, "0 to 0.3 eV": 0.95, "0 to 1.5 eV": 1.13}, "shares_at_the_fermi_level_percent": {"Sc 3d": 55, "Y 4d": 19, "Pd 4d": 4, "the rest": 22}, "states_at_the_fermi_level_per_eV_per_atom_of_its_element": {"Y 4d": 1.2, "Sc 3d": 1.15, "Pd 4d": 0.12}}, "ground_state": {"method": "r²SCAN", "program": "our DFT code", "energy_above_hull_meV_per_atom": 17, "magnetic_order": "none"}, "notes_on_the_results": {"notes": ["Within 1.5 eV of the Fermi level the density of states, per eV and atom and averaged over about 0.1 eV, is highest (2.10) at +1.40 eV. Within 1.5 eV of the Fermi level it is lowest (0.36) at −1.30 eV."]}, "run_times": {"this_property": ["Our DFT code, r²SCAN single point with density of states (12 atoms, 240 k-points, 1,120-point k-mesh for the density of states): 74 s on 16 vCPUs (AMD EPYC)."]}}